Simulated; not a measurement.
{"formula": "SrSiN2", "space_group": "P2_1/c", "property": "phonon spectrum", "method": {"name": "harmonic phonons by finite displacements in r²SCAN", "program": "The DFT code for the forces and phonopy 4.13 for the interpolation, with our own scripts for the force constants and sums", "known_error": "In our tests of r²SCAN on insulators without moments, the highest optical frequency at Γ, without any longitudinal shift, was typically 1.3% from the measured one (91 crystals) and the entropy at 298 K 1.2% (62), with nine in ten within about 6 and 4%, but one soft polar mode was 30% too low."}, "notes": ["The force constants are from frozen waves at 8 distinct wavevectors, on a superlattice that is at least 11 Å across.", "The LO–TO splitting is from Born charges and ε∞ found by perturbation theory with r²SCAN.", "The sums over the modes are given whether or not the crystal survives to each temperature, and leave out anharmonicity and thermal expansion.", "An instability between the calculated wavevectors could be missed, as could a weak one to a uniform strain.", "The Debye temperature is that of a Debye spectrum with the same mean frequency, and can lie far from the usual one, which rests on the sound waves.", "The dispersion's lines are in the reciprocal axes of the conventional cell, and run from Γ up to the wave that doubles the primitive cell. A point with * is interpolated, which is least sure for the lowest branches, and can make a real mode imaginary. At ζ = 0 the longitudinal modes have their shift for that direction.", "Wavevectors q are in the reciprocal axes of the conventional cell.", "The remaining notes are on the crystal's structure and ground state.", "The gap in r²SCAN is typically 20 to 30% too narrow, by our tests."], "structure": {"cell": {"a": 5.995, "b": 7.273, "c": 5.509, "beta": 113.49}, "sites": [["Sr", "4e", 0.1617, 0.0707, 0.3241], ["Si", "4e", 0.3926, 0.6413, 0.4343], ["N", "4e", 0.2819, 0.7274, 0.1188], ["N", "4e", 0.2932, 0.0899, 0.9162]], "relaxed_in": "r²SCAN", "starting_structure": "a measured one from the Crystallography Open Database"}, "values": {"has_imaginary_modes": false, "highest_frequency_cm-1": 1088, "optical_frequencies_at_gamma_cm-1": [91, 95, 107, 119, 120, 125, 136, 142, 149, 162, 162, 163, 164, 230, 244, 244, 267, 299, 325, 334, 387, 388, 414, 437, 460, 489, 501, 508, 572, 601, 666, 671, 682, 705, 708, 721, 777, 792, 795, 822, 825, 971, 973, 1034, 1087], "frequencies_at_zone_boundary_cm-1": {"q = (1/2, 0, 0)": [47, 60, 76, 96, 102, 110, 113, 116, 120, 140, 154, 161, 169, 178, 187, 190, 227, 241, 265, 280, 304, 331, 339, 383, 385, 405, 431, 448, 490, 500, 505, 558, 597, 655, 677, 678, 709, 716, 728, 776, 794, 799, 844, 900, 972, 973, 1034, 1086], "q = (0, 1/2, 0)": [63, 63, 71, 71, 107, 107, 116, 116, 129, 129, 136, 136, 163, 163, 177, 177, 207, 207, 285, 285, 334, 334, 371, 371, 397, 397, 450, 450, 483, 483, 532, 532, 663, 663, 682, 682, 694, 694, 767, 767, 814, 814, 839, 839, 972, 972, 1082, 1082], "q = (1/2, 0, 1/2)": [66, 66, 86, 86, 104, 104, 118, 118, 139, 139, 158, 158, 164, 164, 204, 204, 273, 273, 322, 322, 343, 343, 369, 369, 400, 400, 439, 439, 479, 479, 548, 548, 602, 602, 669, 669, 720, 720, 756, 756, 801, 801, 814, 814, 1026, 1026, 1072, 1072], "q = (0, 0, 1/2)": [73, 73, 87, 87, 100, 100, 112, 112, 121, 121, 157, 157, 176, 176, 214, 214, 264, 264, 322, 322, 347, 347, 368, 368, 402, 402, 446, 446, 477, 477, 546, 546, 602, 602, 669, 669, 716, 716, 760, 760, 797, 797, 814, 814, 1027, 1027, 1076, 1076], "q = (0, 1/2, 1/2)": [74, 74, 97, 97, 114, 114, 115, 115, 135, 135, 157, 157, 173, 173, 211, 211, 246, 246, 324, 324, 349, 349, 393, 393, 398, 398, 444, 444, 481, 481, 510, 510, 615, 615, 665, 665, 710, 710, 761, 761, 805, 805, 818, 818, 1031, 1031, 1067, 1067], "q = (1/2, 1/2, 0)": [79, 79, 91, 91, 113, 113, 127, 127, 137, 137, 145, 145, 160, 160, 177, 177, 216, 216, 292, 292, 328, 328, 365, 365, 398, 398, 444, 444, 476, 476, 520, 520, 659, 659, 678, 678, 694, 694, 760, 760, 804, 804, 865, 865, 972, 972, 1066, 1066], "q = (1/2, 1/2, 1/2)": [82, 82, 92, 92, 111, 111, 122, 122, 126, 126, 169, 169, 172, 172, 211, 211, 246, 246, 318, 318, 351, 351, 385, 385, 389, 389, 446, 446, 488, 488, 511, 511, 616, 616, 664, 664, 713, 713, 764, 764, 802, 802, 819, 819, 1030, 1030, 1064, 1064]}, "dispersion_cm-1": {"(ζ, 0, 0)": {"ζ = 0": [0, 0, 0, 91, 95, 107, 120, 125, 128, 136, 147, 149, 162, 162, 163, 217, 230, 244, 267, 267, 299, 325, 334, 388, 391, 414, 437, 460, 489, 501, 508, 575, 601, 666, 671, 682, 705, 708, 721, 777, 792, 822, 825, 903, 971, 973, 1034, 1087], "ζ = 1/4*": [37, 38, 88, 94, 102, 104, 105, 117, 119, 137, 143, 155, 164, 171, 180, 204, 235, 249, 254, 275, 302, 327, 337, 386, 388, 410, 434, 453, 490, 501, 507, 566, 599, 660, 675, 678, 708, 712, 725, 776, 794, 807, 838, 902, 972, 973, 1034, 1086], "ζ = 1/2": [47, 60, 76, 96, 102, 110, 113, 116, 120, 140, 154, 161, 169, 178, 187, 190, 227, 241, 265, 280, 304, 331, 339, 383, 385, 405, 431, 448, 490, 500, 505, 558, 597, 655, 677, 678, 709, 716, 728, 776, 794, 799, 844, 900, 972, 973, 1034, 1086]}, "(0, ζ, 0)": {"ζ = 0": [0, 0, 0, 92, 95, 107, 119, 120, 125, 136, 142, 149, 162, 162, 164, 204, 244, 244, 244, 267, 299, 331, 334, 387, 388, 414, 451, 460, 489, 501, 524, 572, 601, 666, 671, 682, 707, 721, 753, 792, 795, 822, 825, 841, 971, 973, 1079, 1087], "ζ = 1/4*": [32, 35, 65, 85, 99, 111, 111, 121, 125, 133, 138, 146, 154, 167, 169, 187, 221, 222, 275, 278, 323, 325, 352, 375, 397, 409, 448, 457, 484, 495, 525, 549, 633, 669, 669, 684, 702, 710, 757, 780, 805, 821, 828, 842, 972, 973, 1080, 1086], "ζ = 1/2": [63, 63, 71, 71, 107, 107, 116, 116, 129, 129, 136, 136, 163, 163, 177, 177, 207, 207, 285, 285, 334, 334, 371, 371, 397, 397, 450, 450, 483, 483, 532, 532, 663, 663, 682, 682, 694, 694, 767, 767, 814, 814, 839, 839, 972, 972, 1082, 1082]}, "(0, 0, ζ)": {"ζ = 0": [0, 0, 0, 91, 95, 107, 119, 120, 125, 136, 149, 162, 162, 163, 164, 199, 230, 244, 250, 267, 299, 325, 334, 388, 388, 414, 437, 460, 489, 508, 541, 585, 601, 666, 671, 682, 705, 708, 721, 777, 792, 810, 822, 825, 971, 1034, 1075, 1087], "ζ = 1/4*": [43, 54, 74, 84, 103, 107, 122, 123, 124, 132, 145, 153, 170, 179, 198, 217, 227, 256, 281, 304, 310, 335, 348, 361, 399, 422, 431, 464, 482, 505, 541, 567, 586, 642, 666, 671, 716, 718, 732, 783, 796, 802, 809, 823, 995, 1034, 1074, 1084], "ζ = 1/2": [73, 73, 87, 87, 100, 100, 112, 112, 121, 121, 157, 157, 176, 176, 214, 214, 264, 264, 322, 322, 347, 347, 368, 368, 402, 402, 446, 446, 477, 477, 546, 546, 602, 602, 669, 669, 716, 716, 760, 760, 797, 797, 814, 814, 1027, 1027, 1076, 1076]}}, "density_of_states": {"bin_width_cm-1": 100, "percent_of_modes": [9, 22, 9, 11, 10, 5, 8, 10, 6, 2, 7]}, "mean_frequency_cm-1": 442, "mean_frequency_by_element_cm-1": {"Sr": 129, "Si": 530, "N": 554}, "debye_temperature_of_the_mean_frequency_K": 848, "widest_gap_cm-1": 68, "branch_groups": [{"branches": 44, "range_cm-1": [0, 903], "kinetic_energy_percent": {"N": 47, "Sr": 27, "Si": 26}}, {"branches": 4, "range_cm-1": [971, 1088], "kinetic_energy_percent": {"N": 82, "Si": 18}}], "zero_point_energy_meV_per_atom": 82.2, "vibrational_free_energy_meV_per_atom": {"50 K": 82, "100 K": 80, "200 K": 71, "298 K": 55, "600 K": -25, "1000 K": -185}, "vibrational_entropy_J_per_K_mol_atoms": {"50 K": 1.5, "100 K": 5.2, "200 K": 12.3, "298 K": 18.4, "600 K": 32.2, "1000 K": 44.0}, "isochoric_heat_capacity_J_per_K_mol_atoms": {"50 K": 3.3, "100 K": 7.5, "200 K": 13.3, "298 K": 17.0, "600 K": 22.1, "1000 K": 23.8}, "isochoric_specific_heat_at_298_K_J_per_g_K": 0.474, "mean_on_site_force_constant_N_per_m": {"Sr": 104, "Si": 571, "N": 320}, "rms_displacement_along_one_axis_at_298_K_Å": {"Sr": 0.09, "Si": 0.07, "N": 0.091}, "rms_displacement_along_one_axis_at_0_K_Å": {"Sr": 0.042, "Si": 0.041, "N": 0.057}, "rms_displacement_by_axis_at_298_K_Å": {"Sr": {"a": 0.092, "b": 0.086, "c": 0.092}, "Si": {"a": 0.072, "b": 0.07, "c": 0.066}, "N": {"a": 0.095, "b": 0.091, "c": 0.088}}}, "ground_state": {"method": "r²SCAN", "program": "dft", "energy_above_hull_meV_per_atom": 0, "magnetic_order": "none"}, "notes_on_the_results": {"notes": ["The optical frequencies at Γ are without the shift of the longitudinal modes, which takes none above the highest.", "The zone's boundary is listed only where a wave doubles the cell. The softest mode there has 58% of its kinetic energy on Sr, 21% on Si and 21% on N, and moves the atoms mostly along b."]}, "run_times": {"this_property": ["r²SCAN single point (16 atoms, 96 k-points): 16 s on 4 vCPUs (AMD EPYC).", "r²SCAN single point, 108 runs: from 7 s (16 atoms, 96 k-points) to 28 s (32 atoms, 48 k-points) on 16 vCPUs (AMD EPYC), summing to 28 min.", "r²SCAN DFPT permittivity and Born charges with their ground state (16 atoms, 48 k-points, further k-points of its own for the field's response): 12 s on 16 vCPUs (AMD EPYC).", "phonopy, phonon spectrum and thermal properties from given force constants (16 atoms): 13 s on 4 vCPUs (Intel Xeon).", "phonopy, phonon density of states from given force constants (16 atoms): 5 s on 4 vCPUs (Intel Xeon).", "phonopy, phonon dispersion from given force constants (16 atoms): 2 s on 4 vCPUs (Intel Xeon).", "Together these used 7.6 vCPU-hours."]}}